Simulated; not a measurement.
{"formula": "Y2MgNi2", "space_group": "P4/mbm", "property": "electric field gradients and quadrupole couplings", "method": {"name": "r²SCAN", "program": "our DFT code", "known_error": "In our tests on 74 crystals, 83 quadrupole couplings of various elements lay typically 10% from the measured ones, and within 25% four times in five, though small ones can be far off."}, "notes": ["The gradients are for atoms at rest. Vzz is the tensor's principal value of largest size. A coupling is the size of eQVzz/h, for the isotope's tabulated quadrupole moment Q (Stone, IAEA, INDC(NDS)-0833, 2021).", "The gradient at Ni is less sure than the known error says. In our repeats of gradients over 0.3 × 10²¹ V/m² that passed our other checks, our DFT code's and VASP's sizes differed by over a quarter at 17 of 48 sites of Ni and 12 of 44 of Ir, against 4% of all others."], "caution": "Some of these results are doubtful; see the notes after them.", "values": {"sites": {"Y": {"Vzz_1e21_V_per_m2": 4.5, "asymmetry": 0.09}, "Mg": {"Vzz_1e21_V_per_m2": 0.82, "asymmetry": 0.0, "Vzz_axis": "along c", "isotope": "25Mg", "quadrupole_coupling_size_MHz": 3.92, "highest_NQR_line_MHz": 1.18}, "Ni": {"Vzz_1e21_V_per_m2": 3.37, "asymmetry": 0.14, "isotope": "61Ni", "quadrupole_coupling_size_MHz": 13.2, "highest_NQR_line_MHz": 6.63}}}, "structure": {"cell": {"a": 7.335, "c": 3.754}, "sites": [["Y", "4g", 0.1755, 0.6755, 0], ["Mg", "2b", 0, 0, 0.5], ["Ni", "4h", 0.3834, 0.8834, 0.5]], "relaxed_in": "r²SCAN", "starting_structure": "a calculated one from the Materials Project"}, "ground_state": {"method": "r²SCAN", "program": "our DFT code", "energy_above_hull_meV_per_atom": 5, "magnetic_order": "none"}, "notes_on_the_results": {"notes": ["At Y and Ni, a coarser mesh of k-points may change the gradient by up to a quarter, or by 0.04 × 10²¹ V/m² where it is small."]}, "run_times": {"this_property": ["Our DFT code, r²SCAN single point with electric field gradients (10 atoms, 1,920 k-points): 11 s on 16 vCPUs (AMD EPYC).", "Our DFT code, r²SCAN single point with electric field gradients (10 atoms, 864 k-points): 37 s on 4 vCPUs (AMD EPYC).", "Together these used 5.4 vCPU-minutes."]}}